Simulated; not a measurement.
{"formula": "C7H10OS4Si", "space_group": "P-1", "property": "refractive index and optical absorption", "method": {"name": "r²SCAN+rVV10 by independent particles, moved to HSE06's gap, without excitons, local fields, phonons or spin–orbit coupling", "program": "dft", "known_error": "In our tests on three crystals of molecules or rare-gas atoms the refractive index was 6 to 9% too high, partly because their relaxed cells are denser than the measured ones."}, "notes": ["Local fields, which are strong in a molecule or a molecular ion, would lower the index most along its bonds, and can halve the birefringence, though they hardly changed a carbonate's.", "The onsets rest on HSE06's gap, which is too narrow in such crystals, and leave out excitons, which lower a real edge and so take back much of that error, or reverse it. In our two tests, that gap lay 0.3 and 0.4 eV above the measured edge of absorption.", "Coordinates of k are in the reciprocal axes of the conventional cell.", "The remaining notes are on the crystal's structure and ground state.", "In a crystal of molecules, the gap in r²SCAN+rVV10 was typically 35 to 45% narrower than by G₀W₀ in our tests."], "structure": {"cell": {"a": 6.021, "b": 8.48, "c": 11.602, "alpha": 68.16, "beta": 84.82, "gamma": 83.82}, "sites": [["H", "2i", 0.0533, 0.4386, 0.432], ["H", "2i", 0.0622, 0.3668, 0.1587], ["H", "2i", 0.0864, 0.0883, 0.3981], ["H", "2i", 0.2596, 0.7569, 0.7488], ["H", "2i", 0.3123, 0.3941, 0.5006], ["H", "2i", 0.2678, 0.7166, 0.6087], ["H", "2i", 0.3353, 0.3227, 0.1059], ["H", "2i", 0.3129, 0.0374, 0.4954], ["H", "2i", 0.2985, 0.5449, 0.7535], ["H", "2i", 0.3462, 0.0061, 0.3519], ["Si", "2i", 0.352, 0.3116, 0.317], ["C", "2i", 0.0732, 0.7268, 0.1285], ["C", "2i", 0.0886, 0.7526, 0.2362], ["C", "2i", 0.2336, 0.4435, 0.411], ["C", "2i", 0.2362, 0.3922, 0.1584], ["C", "2i", 0.2674, 0.0901, 0.3987], ["C", "2i", 0.2892, 0.0737, 0.8565], ["C", "2i", 0.339, 0.6759, 0.6997], ["O", "2i", 0.4616, 0.9829, 0.8735], ["S", "2i", 0.1284, 0.1197, 0.7252], ["S", "2i", 0.1637, 0.1797, 0.9552], ["S", "2i", 0.2702, 0.6142, 0.0613], ["S", "2i", 0.2977, 0.6667, 0.3425]], "relaxed_in": "r²SCAN+rVV10", "starting_structure": "a measured one from the Crystallography Open Database"}, "values": {"refractive_index_at_long_wavelengths": 1.86, "electronic_permittivity": 3.47, "refractive_index_at_589_nm": 1.91, "refractive_index_at_589_nm_by_polarisation": {"at 47° from a": 1.73, "at 10° from c": 1.98, "at 44° from a": 2.02}, "birefringence_at_long_wavelengths": 0.258, "birefringence_at_589_nm": 0.288, "abbe_number": 23, "onset_of_direct_absorption_at_1_per_μm_eV": 3.89, "onset_above_band_gap_eV": 0.12, "onset_of_direct_absorption_at_10_per_μm_eV": 4.0, "direct_absorption_at_589_nm_per_μm": 0, "efficiency_of_an_ideal_solar_cell_0.5_μm_thick_by_direct_absorption_percent": 0.1}, "ground_state": {"method": "r²SCAN+rVV10", "program": "dft", "energy_above_hull_meV_per_atom": 269, "magnetic_order": "none"}, "notes_on_the_results": {"notes": ["Every transition is moved up by 0.84 eV, which makes the least direct gap 3.88 eV, as in HSE06. The band gap in HSE06 is 3.77 eV, and without phonons nothing is absorbed between the two.", "The transition across r²SCAN+rVV10's least direct gap, at the zone-boundary point k = (0, 0.5, 0.5), is forbidden or nearly so: its Kane energy 2|p|²/m is under 0.01 eV. The first transition at that point whose mean Kane energy is 1 eV or more lies 2.17 eV higher.", "Some polarisation reaches 1 per μm at 3.88 eV, and at 4.09 eV all of them do, a spread of 0.21 eV. The first polarisation lies at 17° from c and the last at 28° from b, 89° apart.", "Up to 11 eV, the mean ε₂, smoothed by 0.1 eV, has 5 peaks, of which the lowest in energy and the most prominent are 1.8 at 4.2 eV, 3.3 at 6.4 eV, 2.3 at 7.2 eV and 4.5 at 9.9 eV.", "The remaining notes are on the crystal's structure and ground state.", "Its volume ends 6% smaller than in the measured structure from which it began. The calculation leaves out thermal and zero-point expansion."]}, "run_times": {"this_property": ["HSE06 single point with band energies (46 atoms, 24 k-points, bands at 6 k-points): 45 s on 32 vCPUs (Intel Xeon).", "r²SCAN+rVV10 single point with independent-particle optics (46 atoms, 36 k-points, 18-point k-mesh for the optics, 196 bands, k·p interpolation between the k-points): 56 s on 16 vCPUs (Intel Xeon).", "r²SCAN+rVV10 single point with independent-particle optics (46 atoms, 36 k-points, 1 k-point for the optics, 68 empty bands): 16 s on 16 vCPUs (AMD EPYC).", "Together these used 43 vCPU-minutes."]}}